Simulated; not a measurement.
{"formula": "BPO4", "space_group": "I-4", "property": "point defect", "of": {"defect": "Cl on O's site"}, "method": {"name": "HSE06 supercell at one k-point, with the atoms held where r²SCAN left them after a search in PBEsol, and corrected for its size", "program": "VASP 6.6.1, with our DFT code for the band gap and the permittivities, and pydefect 0.10.1 for the correction", "known_error": "Twenty donors' levels were 0.13 eV from measured ones on average, but the eight deeper than 0.1 eV were 0.3 off and the worst 1.2."}, "notes": ["Charges from +1 to −1 were calculated, in a supercell of 78 atoms whose images lie 9.7 Å apart. There, at one mean-value k-point, away from Γ, VASP relaxed twelve defect structures with PBEsol, and then, with r²SCAN, the best at each charge that the defect held. A relaxation stops, often at its first step in the second functional, once it is predicted to gain under 4 meV more in the first or 8 meV in the second, and that gain is counted. One that runs out of steps may have up to 50 meV left. The size correction (after Kumagai and Oba) uses a static permittivity of 4.6 to 5.1 by axis.", "Only the nearest neighbours are listed, so longer bonds may be left out.", "The remaining notes are on the crystal's structure and ground state.", "The gap in r²SCAN is typically 20 to 30% too narrow, by our tests."], "caution": "Some of these results are doubtful; see the notes after them.", "values": {"host_band_gap_eV": 9.52, "stable_charges": [1, -1], "transition_levels": [{"charges": "+1/-1", "above_valence_band_eV": 5.55, "below_conduction_band_eV": 3.97}]}, "structure": {"cell": {"a": 4.351, "c": 6.66}, "sites": [["B", "2a", 0, 0, 0], ["P", "2c", 0, 0.5, 0.25], ["O", "8g", 0.1387, 0.2414, 0.1231]], "relaxed_in": "r²SCAN", "starting_structure": "a measured one from the Crystallography Open Database"}, "ground_state": {"method": "r²SCAN", "program": "our DFT code", "energy_above_hull_meV_per_atom": 0, "magnetic_order": "none"}, "notes_on_the_results": {"notes": ["VASP then ran HSE06 on three of the defect's structures and on the perfect cell, with the atoms held. Those are the states that were stable in r²SCAN or might become so, and the hybrid hasn't tested any other charge. The valence-band top is the perfect cell's highest level, moved by r²SCAN's step from its k-point to the true top, and the gap of 9.5 eV is HSE06's by our DFT code.", "As the Fermi level rises through the gap, the defect's charge goes from +1 to −1. (+1/−1) lies 5.55 eV above the valence-band top and 3.97 eV below the conduction-band bottom. It takes more than one electron at once (negative U), and there the charge 0 lies 0.41 eV higher.", "Counting from the valence-band top, the study from r²SCAN's energies, in the same gap, has (+1/−1) at 5.58 eV.", "At a charge of +1, it has 1 P at 2.00 Å and 1 B at 2.18 Å, where O had 1 B at 1.46 Å and 1 P at 1.53 Å, and lies 0.5 Å off the site. At a charge of −1, it has 1 B at 1.77 Å, where O had 1 B at 1.46 Å and 1 P at 1.53 Å (of which 1 P is now 3.12 Å away), and lies 0.5 Å off the site, and one P atom has moved 1.4 Å away from the defect's site.", "HSE06 often makes so wide a gap too narrow, by a few tenths of an eV or, in the widest, by over 2 eV, so levels may lie further from one edge or both than is given, and one just inside the true gap may be missed."]}, "run_times": {"this_property": ["Our DFT code, r²SCAN single point (6 atoms, 144 k-points): 3 s on 4 vCPUs (AMD EPYC).", "Our DFT code, HSE06 single point with band energies (6 atoms, 75 k-points, bands at 4 k-points): 16 s on 16 vCPUs (AMD EPYC).", "Our DFT code, r²SCAN single point with band energies (6 atoms, 7×7×7 k-mesh, bands at 4 k-points): 8 s on 4 vCPUs (AMD EPYC).", "Our DFT code, r²SCAN DFPT Γ-point phonons, permittivity and Born charges with their ground state (6 atoms, 144 k-points, further k-points of its own for the field's response): 12 s on 4 vCPUs (AMD EPYC).", "pydefect, finite-size charge corrections, 13 runs: 1 to 2 s each on 4 vCPUs (AMD EPYC), summing to 25 s.", "Its runs, timed or not, include those on the perfect crystal, and the semilocal search for the defect's structures."]}}